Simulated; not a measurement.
{"series": "infrared bands: on α-cristobalite SiO₂(101) with 4.9 single silanols per nm²: first SiMe₃(NMe₂) binds at O–H and loses NMe₂ as HNMe₂; and in this step MCl₄ displaces the grafted silyl group, which leaves with Cl", "what_changes": "the central atom M", "about": "These values are gathered from the members' own records, and the series may have further members that aren't given here. A pair of members is compared in the methods that have both. The methods disagree on it if two put it in opposite orders, each by more than any stated margin, and it's otherwise too close to tell if one is within that margin. Signs are counted likewise. A percentage is null where the mean size is within the margin. Agreement between methods doesn't show that they're right.", "quantities": [{"quantity": "the harmonic wavenumber of the mean O–H stretch of hydrogen-bonded OH on A, after the step, in cm⁻¹", "methods_and_checks": ["Plane-wave PAW DFT on slabs in VASP 6.6.1, with each method's force constants at its own minimum, for the atoms around the named group alone. In the quantity's name, M stands for an added group's central atom, A for one of the face's own atoms other than C, N, O or a chalcogen, and Hal for a halogen. A mean is over r²SCAN+rVV10's modes of that motion, by our code's assignment, whatever their phase or intensity, so neither it nor a highest mode need be where a member's band peaks. The other methods' modes are matched to those. Anharmonicity, which these values lack, lowers a stretch of H by about 4%, or more if it's hydrogen-bonded. Against 27 measured bands of groups on oxides and nitrides, mostly as powders or films, r²SCAN+rVV10's wavenumbers (with anharmonicity for stretches of H, and otherwise harmonic) are a median 1.5% off, or 27 cm⁻¹, with 11 too high. 25 are within 6%, and the worst is 9% off. Of 24 differences of 20 cm⁻¹ or more between like bands, 19 have the right sign, and their median error is 60%. 2 more measured bands couldn't be matched with a calculated one. 1 hadn't finished, and couldn't turn the verdict. That missed our marks, which were a median of 2.5%, nine in ten within 6%, four signs in five, and differences to 50%."], "members": [{"member": "Hf", "note": "Here it's the mean O–H stretch of hydrogen-bonded OH on Si.", "r²SCAN+rVV10": 3635.0, "rev-vdW-DF2": 3488.0, "PBEsol": 3442.0}, {"member": "Zr", "note": "Here it's the mean O–H stretch of hydrogen-bonded OH on Si.", "r²SCAN+rVV10": 3623.0, "rev-vdW-DF2": 3475.0, "PBEsol": 3432.0}], "agreement": {"margin": 10.0, "all methods": {"on_each_member's_sign": {"agree": 2, "disagree": 0}, "on_each_pair's_order": {"agree": 0, "disagree": 0, "too_close_to_tell": 1}}, "rev-vdW-DF2 against r²SCAN+rVV10": {"on_each_member's_sign": {"agree": 2, "disagree": 0}, "on_each_pair's_order": {"agree": 1, "disagree": 0}, "mean_difference": -148.0, "mean_absolute_difference_as_percent_of_the_mean_size": 4.1, "mean_absolute_difference_in_changes_between_members_as_percent_of_their_mean_size": 8.3}, "PBEsol against r²SCAN+rVV10": {"on_each_member's_sign": {"agree": 2, "disagree": 0}, "on_each_pair's_order": {"agree": 0, "disagree": 0, "too_close_to_tell": 1}, "mean_difference": -192.0, "mean_absolute_difference_as_percent_of_the_mean_size": 5.3, "mean_absolute_difference_in_changes_between_members_as_percent_of_their_mean_size": 16.7}}}, {"quantity": "the harmonic wavenumber of the mean O–H stretch of hydrogen-bonded OH on A and M, after the step, in cm⁻¹", "methods_and_checks": ["Plane-wave PAW DFT on slabs in VASP 6.6.1, with each method's force constants at its own minimum, for the atoms around the named group alone. In the quantity's name, M stands for an added group's central atom, A for one of the face's own atoms other than C, N, O or a chalcogen, and Hal for a halogen. A mean is over r²SCAN+rVV10's modes of that motion, by our code's assignment, whatever their phase or intensity, so neither it nor a highest mode need be where a member's band peaks. The other methods' modes are matched to those. Anharmonicity, which these values lack, lowers a stretch of H by about 4%, or more if it's hydrogen-bonded. Against 27 measured bands of groups on oxides and nitrides, mostly as powders or films, r²SCAN+rVV10's wavenumbers (with anharmonicity for stretches of H, and otherwise harmonic) are a median 1.5% off, or 27 cm⁻¹, with 11 too high. 25 are within 6%, and the worst is 9% off. Of 24 differences of 20 cm⁻¹ or more between like bands, 19 have the right sign, and their median error is 60%. 2 more measured bands couldn't be matched with a calculated one. 1 hadn't finished, and couldn't turn the verdict. That missed our marks, which were a median of 2.5%, nine in ten within 6%, four signs in five, and differences to 50%."], "members": [{"member": "Hf", "note": "Here it's the mean O–H stretch of hydrogen-bonded OH on Hf and Si.", "r²SCAN+rVV10": 3536.0, "rev-vdW-DF2": 3391.0, "PBEsol": 3275.0}, {"member": "Zr", "note": "Here it's the mean O–H stretch of hydrogen-bonded OH on Si and Zr.", "r²SCAN+rVV10": 3566.0, "rev-vdW-DF2": 3421.0, "PBEsol": 3297.0}], "agreement": {"margin": 10.0, "all methods": {"on_each_member's_sign": {"agree": 2, "disagree": 0}, "on_each_pair's_order": {"agree": 1, "disagree": 0}}, "rev-vdW-DF2 against r²SCAN+rVV10": {"on_each_member's_sign": {"agree": 2, "disagree": 0}, "on_each_pair's_order": {"agree": 1, "disagree": 0}, "mean_difference": -145.0, "mean_absolute_difference_as_percent_of_the_mean_size": 4.1, "mean_absolute_difference_in_changes_between_members_as_percent_of_their_mean_size": 0.0}, "PBEsol against r²SCAN+rVV10": {"on_each_member's_sign": {"agree": 2, "disagree": 0}, "on_each_pair's_order": {"agree": 1, "disagree": 0}, "mean_difference": -265.0, "mean_absolute_difference_as_percent_of_the_mean_size": 7.5, "mean_absolute_difference_in_changes_between_members_as_percent_of_their_mean_size": 26.7}}}, {"quantity": "the harmonic wavenumber of the highest heavy-atom stretch of OH on A and M, after the step, in cm⁻¹", "methods_and_checks": ["Plane-wave PAW DFT on slabs in VASP 6.6.1, with each method's force constants at its own minimum, for the atoms around the named group alone. In the quantity's name, M stands for an added group's central atom, A for one of the face's own atoms other than C, N, O or a chalcogen, and Hal for a halogen. A mean is over r²SCAN+rVV10's modes of that motion, by our code's assignment, whatever their phase or intensity, so neither it nor a highest mode need be where a member's band peaks. The other methods' modes are matched to those. Anharmonicity, which these values lack, lowers a stretch of H by about 4%, or more if it's hydrogen-bonded. Against 27 measured bands of groups on oxides and nitrides, mostly as powders or films, r²SCAN+rVV10's wavenumbers (with anharmonicity for stretches of H, and otherwise harmonic) are a median 1.5% off, or 27 cm⁻¹, with 11 too high. 25 are within 6%, and the worst is 9% off. Of 24 differences of 20 cm⁻¹ or more between like bands, 19 have the right sign, and their median error is 60%. 2 more measured bands couldn't be matched with a calculated one. 1 hadn't finished, and couldn't turn the verdict. That missed our marks, which were a median of 2.5%, nine in ten within 6%, four signs in five, and differences to 50%."], "members": [{"member": "Hf", "note": "Here it's the highest heavy-atom stretch of OH on Hf and Si.", "r²SCAN+rVV10": 829.0, "rev-vdW-DF2": 799.0, "PBEsol": 807.0}, {"member": "Zr", "note": "Here it's the highest heavy-atom stretch of OH on Si and Zr.", "r²SCAN+rVV10": 836.0, "rev-vdW-DF2": 806.0, "PBEsol": 813.0}], "agreement": {"margin": 10.0, "all methods": {"on_each_member's_sign": {"agree": 2, "disagree": 0}, "on_each_pair's_order": {"agree": 0, "disagree": 0, "too_close_to_tell": 1}}, "rev-vdW-DF2 against r²SCAN+rVV10": {"on_each_member's_sign": {"agree": 2, "disagree": 0}, "on_each_pair's_order": {"agree": 0, "disagree": 0, "too_close_to_tell": 1}, "mean_difference": -30.0, "mean_absolute_difference_as_percent_of_the_mean_size": 3.6, "mean_absolute_difference_in_changes_between_members_as_percent_of_their_mean_size": null}, "PBEsol against r²SCAN+rVV10": {"on_each_member's_sign": {"agree": 2, "disagree": 0}, "on_each_pair's_order": {"agree": 0, "disagree": 0, "too_close_to_tell": 1}, "mean_difference": -22.5, "mean_absolute_difference_as_percent_of_the_mean_size": 2.7, "mean_absolute_difference_in_changes_between_members_as_percent_of_their_mean_size": null}}}, {"quantity": "the harmonic wavenumber of the highest heavy-atom stretch of OH on A, after the step, in cm⁻¹", "methods_and_checks": ["Plane-wave PAW DFT on slabs in VASP 6.6.1, with each method's force constants at its own minimum, for the atoms around the named group alone. In the quantity's name, M stands for an added group's central atom, A for one of the face's own atoms other than C, N, O or a chalcogen, and Hal for a halogen. A mean is over r²SCAN+rVV10's modes of that motion, by our code's assignment, whatever their phase or intensity, so neither it nor a highest mode need be where a member's band peaks. The other methods' modes are matched to those. Anharmonicity, which these values lack, lowers a stretch of H by about 4%, or more if it's hydrogen-bonded. Against 27 measured bands of groups on oxides and nitrides, mostly as powders or films, r²SCAN+rVV10's wavenumbers (with anharmonicity for stretches of H, and otherwise harmonic) are a median 1.5% off, or 27 cm⁻¹, with 11 too high. 25 are within 6%, and the worst is 9% off. Of 24 differences of 20 cm⁻¹ or more between like bands, 19 have the right sign, and their median error is 60%. 2 more measured bands couldn't be matched with a calculated one. 1 hadn't finished, and couldn't turn the verdict. That missed our marks, which were a median of 2.5%, nine in ten within 6%, four signs in five, and differences to 50%."], "members": [{"member": "Hf", "note": "Here it's the highest heavy-atom stretch of OH on Si.", "r²SCAN+rVV10": 989.0, "rev-vdW-DF2": 961.0, "PBEsol": 975.0}, {"member": "Si", "note": "Here it's the highest heavy-atom stretch of OH on Si.", "r²SCAN+rVV10": 988.0, "rev-vdW-DF2": 965.0, "PBEsol": 976.0, "HSE06-D3(BJ)": 993.0}, {"member": "Zr", "note": "Here it's the highest heavy-atom stretch of OH on Si.", "r²SCAN+rVV10": 986.0, "rev-vdW-DF2": 960.0, "PBEsol": 974.0}], "agreement": {"margin": 10.0, "all methods": {"on_each_member's_sign": {"agree": 3, "disagree": 0}, "on_each_pair's_order": {"agree": 0, "disagree": 0, "too_close_to_tell": 3}}, "rev-vdW-DF2 against r²SCAN+rVV10": {"on_each_member's_sign": {"agree": 3, "disagree": 0}, "on_each_pair's_order": {"agree": 0, "disagree": 0, "too_close_to_tell": 3}, "mean_difference": -25.7, "mean_absolute_difference_as_percent_of_the_mean_size": 2.6, "mean_absolute_difference_in_changes_between_members_as_percent_of_their_mean_size": null}, "PBEsol against r²SCAN+rVV10": {"on_each_member's_sign": {"agree": 3, "disagree": 0}, "on_each_pair's_order": {"agree": 0, "disagree": 0, "too_close_to_tell": 3}, "mean_difference": -12.7, "mean_absolute_difference_as_percent_of_the_mean_size": 1.3, "mean_absolute_difference_in_changes_between_members_as_percent_of_their_mean_size": null}}}]}